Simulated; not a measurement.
{"formula": "UP2O7", "space_group": "P1", "property": "band gap", "method": {"name": "HSE06, without phonons or spin–orbit coupling", "program": "dft", "known_error": "We have no test on such magnets, and in our tests on four magnetic dioxides of actinides HSE06 missed the measured gap by 0.3 eV on average."}, "notes": ["Spin–orbit coupling, which is left out, splits a partly filled f shell, and may change this gap markedly.", "The remaining notes are on the crystal's structure and ground state.", "The ground state's moments on uranium are the spins alone, without the orbital moments that spin–orbit coupling brings. The real moments on uranium, and their order, may be quite different, or they may vanish.", "r²SCAN+U can choose the wrong magnetic order, or give one to a crystal that really has none."], "caution": "The crystal's structure or ground state is in some doubt; see the notes after the results.", "values": {"band_gap_eV": 3.45, "gap_type": "direct", "valence_top_at": "Γ", "conduction_bottom_at": "Γ", "least_direct_gap_eV": 3.45, "band_gap_with_spin_orbit_eV": null, "sizes_of_the_largest_moments_within_atomic_spheres_μB": {"U": 1.69}}, "structure": {"cell": {"a": 8.588, "b": 8.779, "c": 8.838, "alpha": 89.68, "beta": 90.41, "gamma": 90}, "sites": [["U", "1a", 0, 0, 0], ["U", "1a", 0.0174, 0.489, 0.4988], ["U", "1a", 0.5172, 0.5004, 1.0437], ["U", "1a", 0.5002, 0.986, 0.5434], ["P", "1a", 0.1068, 0.6001, 0.1043], ["P", "1a", 0.1022, 0.087, 0.4034], ["P", "1a", 0.4141, 0.5832, 0.6391], ["P", "1a", 0.4096, 0.1012, 0.9374], ["P", "1a", 0.6049, 0.9005, 0.1413], ["P", "1a", 0.6078, 0.3863, 0.4373], ["P", "1a", 0.912, 0.4013, 0.9014], ["P", "1a", 0.911, 0.8881, 0.6061], ["O", "1a", 0.0595, 0.4675, 0.99], ["O", "1a", 0.0358, 0.5627, 0.2565], ["O", "1a", 0.0806, 0.0449, 0.2383], ["O", "1a", 0.0466, 0.7501, 0.0413], ["O", "1a", 0.0952, 0.2574, 0.4273], ["O", "1a", 0.2336, 0.0947, 0.9356], ["O", "1a", 0.268, 0.5075, 0.5787], ["O", "1a", 0.2827, 0.592, 0.1088], ["O", "1a", 0.2478, 0.0182, 0.4735], ["O", "1a", 0.4196, 0.7508, 0.5978], ["O", "1a", 0.4716, 0.2516, 0.9963], ["O", "1a", 0.4379, 0.5562, 0.8073], ["O", "1a", 0.4778, 0.0606, 0.7851], ["O", "1a", 0.4575, -0.03, 0.0544], ["O", "1a", 0.5627, 0.5093, 0.5614], ["O", "1a", 0.6013, 0.7314, 0.1085], ["O", "1a", 0.5305, 0.4307, 0.2889], ["O", "1a", 0.5537, 0.2319, 0.4935], ["O", "1a", 0.5778, 0.933, 0.3072], ["O", "1a", 0.735, 0.894, 0.6126], ["O", "1a", 0.7658, 0.4741, 0.9633], ["O", "1a", 0.7513, 0.975, 0.0812], ["O", "1a", 0.7833, 0.3986, 0.4293], ["O", "1a", 0.9385, 0.4394, 0.736], ["O", "1a", 0.9157, 0.2312, 0.9307], ["O", "1a", 0.9846, 0.929, 0.7568], ["O", "1a", 0.972, 0.7383, 0.5457], ["O", "1a", 0.9534, 0.0198, 0.4881]], "relaxed_in": "r²SCAN+U (U = 1 eV on uranium)", "starting_structure": "a calculated one from the Materials Project"}, "ground_state": {"method": "r²SCAN+U", "program": "dft", "energy_above_hull_meV_per_atom": 11, "band_gap_eV": 1.98, "band_gap_with_spin_orbit_eV": 1.74, "magnetic_order": "ferrimagnetic", "kind_of_order_is_decided_in_this_method": false}, "notes_on_the_results": {"notes": ["Both edges belong to the majority spin.", "HSE06 with spin–orbit coupling isn't set up here for magnets. The change that the coupling makes in r²SCAN+U would leave a gap of 3.21 eV, but what it does to this partly filled shell there needn't hold in HSE06.", "The remaining notes are on the crystal's structure and ground state.", "The crystal's relaxation moved far from the starting structure.", "The crystal lies 11 meV per atom above another structure of this formula, one from the Materials Project in space group Pna2_1.", "The magnetic order is undecided, since the lowest states are too close to rank with confidence.", "The ground state's band edges weren't searched for again with spin–orbit coupling, so its gap with that may be too wide."]}, "run_times": {"this_property": ["HSE06 single point with band energies, with its SCF unconverged (40 atoms, 16 k-points, bands at 1 k-point, spin-polarised): 2.9 min on 32 vCPUs (Intel Xeon).", "HSE06 single point with band energies, 2 runs (40 atoms, 16 k-points, bands at 1 k-point, spin-polarised): 21 to 78 min each on 32 vCPUs.", "PBEsol+U single point, 2 runs (40 atoms, 4 k-points, spin-polarised): 19 s to 5.2 min each on 4 vCPUs (AMD EPYC).", "PBEsol+U search for the lowest filling of the orbitals (40 atoms, 4 k-points, spin-polarised, light settings): 6.3 min on 4 vCPUs (AMD EPYC).", "Together these used 55 vCPU-hours."]}}